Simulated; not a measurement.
{"formula": "Hf7ZrO16", "space_group": "I-4m2", "property": "quasiparticle band gap", "method": {"name": "G₀W₀ from r²SCAN, without phonons or spin–orbit coupling, but for the values that name the coupling", "program": "dft", "known_error": "In our tests on 47 oxides of early transition metals, G₀W₀ from r²SCAN was nearly always too wide: by 0.3 eV on average against ten band gaps, and by 1.2 against 37 edges of absorption. With Ti, V or Cr that is probably partly because our basis is incomplete."}, "notes": ["Whether the gap is direct is left open, since the calculated cell is nearly 8 copies of a smaller one, whose bands it folds together.", "For the gap with spin–orbit coupling, each band edge is moved as the coupling moves it in r²SCAN.", "Excitons absorb light below this gap: by some tens of meV in a covalent semiconductor, by up to several tenths of an eV in an oxide, and by 1 to 4 eV where molecular ions or separate groups, such as NO₂⁻ or VO₄³⁻, hold them.", "The DFT code gives the quasiparticle levels, and our own scripts extrapolate them in plane waves and k-points and interpolate them onto a denser mesh of k-points."], "structure": {"cell": {"a": 7.16, "c": 10.412}, "sites": [["Hf", "2a", 0, 0, 0], ["Hf", "4f", 0, 0.5, 0.0005], ["Hf", "8h", 0.2501, 0.7501, 0.25], ["Zr", "2b", 0, 0, 0.5], ["O", "8i", 0.2484, 0, 0.152], ["O", "8i", 0.2504, 0, 0.9021], ["O", "8i", 0.2503, 0, 0.6521], ["O", "8i", 0.2515, 0, 0.4013]], "relaxed_in": "r²SCAN", "starting_structure": "an ordered model of a disordered alloy, made by putting other elements into a structure from the Materials Project or the Crystallography Open Database and relaxing it with the learned potential PET-OMat"}, "values": {"band_gap_eV": 6.68, "gap_type": null, "least_direct_gap_eV": null, "numerical_error_eV": 0.08, "quasiparticle_weight_at_valence_top": 0.78, "quasiparticle_weight_at_conduction_bottom": 0.82, "gap_between_the_same_states_in_r²SCAN_eV": 5.11, "gap_between_the_same_states_with_bare_exchange_eV": 15.6, "band_gap_with_spin_orbit_eV": 6.68}, "ground_state": {"method": "r²SCAN", "program": "dft", "energy_above_hull_meV_per_atom": 45, "band_gap_eV": 5.1, "band_gap_with_spin_orbit_eV": 5.1, "magnetic_order": "none"}, "notes_on_the_results": {"notes": ["On 16 k-points, with the screening and the empty bands cut off at 100 eV, G₀W₀'s gap is an unconverged 6.30 eV. Extrapolating the mesh, from 8 and 16 points, changes that by −0.01 eV. Extrapolating the basis, by runs with harder PAW files and cutoffs of up to 260 eV on a coarser mesh, and by a remainder that is fitted to higher cutoffs in small cells, changes it by +0.38 eV. The numerical error is about ±0.08 eV, mostly from the basis.", "Spin–orbit coupling changes r²SCAN's gap by under 0.02 eV."]}, "run_times": {"this_property": ["G₀W₀@r²SCAN quasiparticle energies with their ground state, 4 runs (24 atoms): from 29 s (4 k-points, 751 bands, 100 eV screening cutoff) to 1.8 min (4 k-points, 1,429 bands, 165 eV screening cutoff) on 4 vCPUs (AMD EPYC), summing to 3.7 min.", "G₀W₀@r²SCAN quasiparticle energies with their ground state, 2 runs (24 atoms): 33 s (16 k-points, 751 bands, 100 eV screening cutoff) and 2.0 min (4 k-points, 2,685 bands, 260 eV screening cutoff) on 16 vCPUs (AMD EPYC).", "r²SCAN single point with band energies (24 atoms, 75 k-points, bands at 2 k-points): 22 s on 4 vCPUs (AMD EPYC).", "r²SCAN+SOC single point with band energies (24 atoms, 75 k-points, with a search for the band edges over many further k-points): 44 s on 16 vCPUs (AMD EPYC).", "Together these used 69 vCPU-minutes."]}}